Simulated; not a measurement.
{"property": "core-level binding energies and their shifts (XPS)", "surface": "bare TiN(100)", "species": "W(CO)6 (hexacarbonyltungsten), adsorbed whole. 1 of its C is bonded to 1 Ti of the surface; 4 of its O are each bonded to 1 Ti of the surface.", "structure_from": "r²SCAN+rVV10 in our DFT code relaxed it, after a search with a learned potential. It's the lowest structure found in which the adsorbate stays whole, and its reactions, which may lead lower, weren't searched for. In that functional it lies at -1.70 eV from the clean slab and the free adsorbate.", "series": ["Core levels after adsorption of the metal carbonyls on bare TiN(100), changing the metal", "Core levels after adsorption of compounds of W on bare TiN(100), changing the ligands", "Core levels after adsorption of W(CO)6 on the metals, nitrides and oxides that meet in selective deposition, changing the surface"], "slab": "The slab was cut from the bulk crystal, with 4 atomic layers. The lowest 2 are held at the bulk's places. Here its cell has 52 Ti, 52 N, W, 6 C and 6 O in all, on 1.16 nm², which makes 0.86 of the added species per nm².", "definition": "A binding energy is the energy that takes one electron out of that atom's core shell, with the other electrons relaxed and the nuclei held, as in the main line of an X-ray photoelectron spectrum (XPS). It counts from the Fermi level. For a shift from a gas, the clean face's work function is added. A shift is this line less the other, so that a positive one is a higher binding energy. Its initial-state part is the change in the depth of the shell's Kohn–Sham level without a hole, and its final-state part is the rest, which is negative where the hole is better screened. Satellites, multiplets and vibrations are left out.", "method": "Plane-wave PAW DFT in VASP 6.6.1, in r²SCAN, RPBE and PBEsol, all on that one structure, with a cutoff of 450 eV, real-space projectors, Gaussian smearing of 0.15 eV, a Γ-centred 3×3 mesh, and the Coulomb kernel cut off across the vacuum. The PAW files are Ti_sv, N_GW, W_sv_GW, C and O. Each energy is the difference of two self-consistent total energies, with and without the hole (ΔSCF). The hole is spherical and has no spin, and the rest of the core is frozen. The runs have no spin. The electron goes to the Fermi level. Our own classical correction, for a charge and its mirror image with the calculated dipole, takes out the repulsion of the hole's periodic images. Charges are Bader's, from critic2, and count the hole's own. They're only a rough guide to a shift, since a hole makes its atom's basin swell, and the border between two atoms of one element moves easily. So a species' gain of Bader electrons overstates what the hole draws from the slab, most of all where its atom is bonded to the surface. A bond here is a distance within about 0.4 Å of the sum of two covalent radii.", "scale": "The calculation gives only differences, so each functional is made to match one measured line of each element, which no shift depends on: W 4f7/2 at 31.4 eV from the Fermi level in tungsten (as given by the X-Ray Data Booklet); O 1s at 539.9 eV in H2O gas (as given by Ozaki et al., 2016); C 1s at 290.84 eV in CH4 gas (as given by Wang and Chong, 2025); Ti 2p3/2 at 453.8 eV from the Fermi level in titanium (as given by the X-Ray Data Booklet); N 1s at 405.52 eV in NH3 gas (as given by Jana and Herbert, 2023).", "known_errors": "Our lab check was on faces of metals, clean and with atoms or small molecules. r²SCAN missed 19 measured shifts of the substrate's own top atoms by 0.07 eV on average, or 20% of their mean size (RPBE by 0.06 eV and PBEsol by 0.06 eV), and by 0.1 at most, and had the right sign in 15 of the 15 of 0.2 eV or more. It missed 34 binding energies by 0.20 eV on average, or 0.05% (RPBE by 0.26 eV and PBEsol by 0.27 eV), and by 0.7 at most. In a change of those from one species or surface to another it missed by 0.29 eV, or 23% of the changes' mean size. That met our own marks. It had no case like this one, with such a species on this sort of substrate, so these values' errors may be larger. A transition metal's own line in a compound is less sure: r²SCAN missed 6 measured shifts of Ti, Cr, Fe and Co between gases by 0.45 eV on average, or 18% (HSE06 by 0.30 eV). The scale of W and Ti is set in a metallic crystal, and carries over to other materials less well. On such scales r²SCAN's binding energies of gases were off from measurements by -0.1 to +0.1 eV for Sn, -1.2 to -0.3 eV for Ti, -1.1 to -0.3 eV for Cr, +0.3 to +0.4 eV for Fe and +0.2 to +0.9 eV for Co (at most 0.3%), and no other element was tested. A distance between such a line and another element's has that error too, and shifts between like compounds should be surer. On the molecules by which we chose the PAW files, r²SCAN's shifts differed on average from those of all-electron PySCF, whose whole core relaxes, by 0.07 eV for W (1%; 4 molecules; 0.03 eV in the final-state part alone), 0.03 eV for O (2%; 8 molecules; 0.05 eV in the final-state part alone), 0.05 eV for C (1%; 10 molecules; 0.03 eV in the final-state part alone), 0.09 eV for Ti (3%; 3 molecules; 0.10 eV in the final-state part alone) and 0.04 eV for N (1%; 8 molecules; 0.02 eV in the final-state part alone). In tests on Al, Cu or Ru, a line moved by 0.02 eV on average and 0.07 at most with the holes twice as far apart, at the same coverage (6 holes, in PBEsol); by 0.01 eV on average and 0.02 at most with a finer k-mesh (6 holes, in PBEsol); by 0.04 eV on average and 0.14 at most with a cutoff of 600 eV and exact projectors (6 holes, in r²SCAN). At the top of a tall species the holes' distance moved one by 0.11 eV. No thicker slab of a metal was tested. No shift of a surface species from a free molecule was checked against measurements, and such a one also has the error of the face's vacuum level. The lines are for this coverage, and include the field of the species in the other cells. In three PBEsol tests outside metals, a quarter of the coverage moved a line by 0.14 to 0.37 eV, or 14 to 27% of the species' change to the vacuum level. A line also depends on its structure: bonds 0.02 Å shorter moved one molecule's Hf 4f by 0.22 eV.", "substrate": {"about": "Its own lines are of a hole in a supercell of 128 atoms of the bulk crystal, at the slab's calculated lattice. The scales' crystals have lattices of their own, so even a pure metal's line can differ a little from the one that sets its scale.", "binding_energy_eV": {"Ti 2p3/2": {"r²SCAN": 454.73, "RPBE": 454.75, "PBEsol": 454.76}, "N 1s": {"r²SCAN": 397.22, "RPBE": 397.22, "PBEsol": 397.43}}, "clean_face's_work_function_eV": {"r²SCAN": 2.71, "RPBE": 2.63, "PBEsol": 2.91}, "work_function_with_the_species_in_r²SCAN_eV": 3.86}, "lines": [{"line": "W 4f7/2", "atom": "W1", "which_is": "W in W(CO)6, bonded to 6 C", "atoms_like_it_with_itself": 1, "bond_lengths_ang": {"C": [1.97, 2.01, 2.01, 2.03, 2.08, 2.23]}, "height_over_the_clean_face's_outermost_heavy_atom_ang": 3.5, "binding_energy_eV": {"r²SCAN": 32.03, "RPBE": 31.94, "PBEsol": 31.88}, "in_r²SCAN": {"bader_charge_without_and_with_the_hole_e": [1.56, 1.26], "species'_gain_of_bader_electrons_with_the_hole": 0.82, "correction_for_the_hole's_images_already_included_eV": -0.01}}, {"line": "O 1s", "atom": "O2", "which_is": "O in W(CO)6, bonded to C, and to Ti of the surface", "atoms_like_it_with_itself": 1, "bond_lengths_ang": {"C": [1.24], "surface Ti": [2.1]}, "height_over_the_clean_face's_outermost_heavy_atom_ang": 2.0, "binding_energy_eV": {"r²SCAN": 531.76, "RPBE": 531.66, "PBEsol": 531.8}, "in_r²SCAN": {"bader_charge_without_and_with_the_hole_e": [-1.23, -0.79], "species'_gain_of_bader_electrons_with_the_hole": 0.86, "correction_for_the_hole's_images_already_included_eV": 0.0}}, {"line": "O 1s", "atom": "O3", "which_is": "O in W(CO)6, bonded to C, and to Ti of the surface", "atoms_like_it_with_itself": 3, "bond_lengths_ang": {"C": [1.17], "surface Ti": [2.45]}, "height_over_the_clean_face's_outermost_heavy_atom_ang": 2.3, "binding_energy_eV": {"r²SCAN": 533.34, "RPBE": 533.15, "PBEsol": 533.28}, "in_r²SCAN": {"bader_charge_without_and_with_the_hole_e": [-1.23, -0.79], "species'_gain_of_bader_electrons_with_the_hole": 0.82, "range_of_the_like_atoms'_initial-state_shifts_from_this_one_eV": [-0.13, 0.0], "correction_for_the_hole's_images_already_included_eV": 0.0}}, {"line": "C 1s", "atom": "C4", "which_is": "C in W(CO)6, bonded to O and W, and to Ti of the surface", "atoms_like_it_with_itself": 1, "bond_lengths_ang": {"O": [1.24], "W": [2.23], "surface Ti": [2.13]}, "height_over_the_clean_face's_outermost_heavy_atom_ang": 1.9, "binding_energy_eV": {"r²SCAN": 284.56, "RPBE": 284.53, "PBEsol": 284.77}, "in_r²SCAN": {"bader_charge_without_and_with_the_hole_e": [0.38, -0.32], "species'_gain_of_bader_electrons_with_the_hole": 1.09, "correction_for_the_hole's_images_already_included_eV": 0.0}}, {"line": "O 1s", "atom": "O5", "which_is": "O in W(CO)6, bonded to C", "atoms_like_it_with_itself": 1, "bond_lengths_ang": {"C": [1.15]}, "height_over_the_clean_face's_outermost_heavy_atom_ang": 6.3, "doubt": "The hole draws much of an electron from the slab, although it lies over 4 Å above the surface. That state may be weak in a spectrum, whose main line would then lie higher.", "binding_energy_eV": {"r²SCAN": 533.12, "RPBE": 533.0, "PBEsol": 533.09}, "in_r²SCAN": {"bader_charge_without_and_with_the_hole_e": [-1.14, -0.74], "species'_gain_of_bader_electrons_with_the_hole": 0.96, "correction_for_the_hole's_images_already_included_eV": -0.03}}, {"line": "O 1s", "atom": "O6", "which_is": "O in W(CO)6, bonded to C", "atoms_like_it_with_itself": 1, "bond_lengths_ang": {"C": [1.14]}, "height_over_the_clean_face's_outermost_heavy_atom_ang": 5.2, "doubt": "The hole draws much of an electron from the slab, although it lies over 4 Å above the surface. That state may be weak in a spectrum, whose main line would then lie higher.", "binding_energy_eV": {"r²SCAN": 533.58, "RPBE": 533.42, "PBEsol": 533.5}, "in_r²SCAN": {"bader_charge_without_and_with_the_hole_e": [-1.13, -0.74], "species'_gain_of_bader_electrons_with_the_hole": 0.96, "correction_for_the_hole's_images_already_included_eV": -0.01}}, {"line": "C 1s", "atom": "C7", "which_is": "C in W(CO)6, bonded to O and W", "atoms_like_it_with_itself": 5, "bond_lengths_ang": {"O": [1.14], "W": [2.08]}, "height_over_the_clean_face's_outermost_heavy_atom_ang": 4.6, "doubt": "The hole draws much of an electron from the slab, although it lies over 4 Å above the surface. That state may be weak in a spectrum, whose main line would then lie higher.", "binding_energy_eV": {"r²SCAN": 286.53, "RPBE": 286.29, "PBEsol": 286.52}, "in_r²SCAN": {"bader_charge_without_and_with_the_hole_e": [0.91, 0.22], "species'_gain_of_bader_electrons_with_the_hole": 1.03, "range_of_the_like_atoms'_initial-state_shifts_from_this_one_eV": [-0.21, 0.0], "correction_for_the_hole's_images_already_included_eV": 0.0}}, {"line": "Ti 2p3/2", "atom": "Ti8", "which_is": "surface Ti bonded to 5 N, and to O of the species", "atoms_like_it_with_itself": 4, "bond_lengths_ang": {"N": [2.04, 2.09, 2.1, 2.11, 2.12], "species O": [2.46]}, "height_over_the_clean_face's_outermost_heavy_atom_ang": -0.1, "binding_energy_eV": {"r²SCAN": 454.94, "RPBE": 454.93, "PBEsol": 454.93}, "shifts": [{"from": "the substrate's own line", "eV": {"r²SCAN": 0.22, "RPBE": 0.17, "PBEsol": 0.17}, "initial-state_part_in_r²SCAN_eV": 0.31, "final-state_part_in_r²SCAN_eV": -0.09}], "in_r²SCAN": {"bader_charge_without_and_with_the_hole_e": [1.87, 1.5], "range_of_the_like_atoms'_initial-state_shifts_from_this_one_eV": [-0.06, 0.01], "correction_for_the_hole's_images_already_included_eV": 0.0}}, {"line": "Ti 2p3/2", "atom": "Ti9", "which_is": "surface Ti bonded to 5 N, and to C of the species", "atoms_like_it_with_itself": 1, "bond_lengths_ang": {"N": [2.15, 2.15, 2.17, 2.17, 2.21], "species C": [2.13]}, "height_over_the_clean_face's_outermost_heavy_atom_ang": 0.1, "binding_energy_eV": {"r²SCAN": 454.7, "RPBE": 454.7, "PBEsol": 454.69}, "shifts": [{"from": "the substrate's own line", "eV": {"r²SCAN": -0.03, "RPBE": -0.06, "PBEsol": -0.07}, "initial-state_part_in_r²SCAN_eV": -0.05, "final-state_part_in_r²SCAN_eV": 0.02}], "in_r²SCAN": {"bader_charge_without_and_with_the_hole_e": [1.82, 1.45], "correction_for_the_hole's_images_already_included_eV": 0.0}}], "agreement_of_the_functionals": {"shifts_whose_sign_they_agree_on": 1, "shifts_whose_sign_they_disagree_on": 0, "other_shifts_within_0.1_eV_of_zero_in_one_or_more": 1, "their_mean_span": "0.04 eV, or 36% of the shifts' mean size"}, "clean_face's_top_atoms'_binding_energies_in_r²SCAN_eV": ["Ti bonded to 5 N, 0.2 Å deep: 454.80", "Ti bonded to 6 N, 2.2 Å deep: 454.55"], "structure": {"about": "In Å, with z along the outward normal. The atoms with lines are numbered, and the rest of the species and the slab's nearest atoms follow.", "cell_ang": [[10.77, 0.0, 0.0], [0.0, 10.77, 0.0], [0.0, 0.0, 23.0]], "atoms": ["W1 0.00 0.00 0.00", "O2 1.51 2.28 -1.53", "O3 2.54 -1.47 -1.15", "C4 0.83 1.26 -1.65", "O5 -0.84 -1.29 2.78", "O6 1.51 2.24 1.74", "C7 0.97 1.45 1.14", "Ti8 -2.38 1.87 -3.60", "Ti9 0.16 0.25 -3.40", "C -0.98 -1.46 -0.89", "O -1.58 -2.36 -1.36", "C -1.55 1.16 -0.54", "O -2.34 1.78 -1.14", "C -0.54 -0.83 1.77", "C 1.66 -0.98 -0.55", "N -2.35 1.86 -5.63", "N -4.43 1.45 -3.52", "Ti 1.82 2.74 -3.56", "N -0.33 2.33 -3.60", "N -2.77 3.95 -3.52", "N -1.96 -0.20 -3.53", "N 2.27 0.60 -3.60", "N 0.56 -1.88 -3.54", "N 0.14 0.21 -5.61", "Ti -1.53 -2.29 -3.60", "Ti 2.64 -1.48 -3.60", "Ti -4.41 1.46 -5.67", "Ti -1.91 -0.20 -5.64", "Ti -2.76 3.93 -5.67", "Ti -0.28 2.25 -5.65", "Ti -4.84 3.52 -3.66", "Ti -4.01 -0.62 -3.66", "Ti -0.70 4.35 -3.67", "N -3.61 -2.70 -3.54", "N -1.11 6.41 -3.54", "Ti 2.18 0.61 -5.65", "Ti 0.55 -1.83 -5.64", "N 3.04 -3.53 -3.52", "N 1.38 4.77 -3.52"]}, "run_times": ["the ground state of a slab in VASP, in PBEsol and then RPBE and then r²SCAN (117 atoms): 3,711 s on 16 vCPUs (AMD EPYC).", "a core hole of a slab in VASP, in PBEsol and then RPBE and then r²SCAN, 9 runs (117 atoms): 3,082 to 6,339 s each on 16 vCPUs (AMD EPYC, Intel Xeon)."]}